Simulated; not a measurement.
{"formula": "La2Cu2Al", "space_group": "Immm", "property": "relaxed structure and formation energy", "method": {"name": "r²SCAN", "program": "dft", "known_error": "On alloys and other crystals with few anions or none in our tests, it missed measured formation enthalpies by 0.05 eV per atom and volumes by 1.5% on average. Its competing phases and elements may have used one too. Put on one zero, their energies agreed within 0.13 meV per atom in nine of ten, but about one magnetic run in fifty ended in another state."}, "notes": ["A learned potential took the relaxation's first steps, and DFT finished it. No distortion of lower symmetry was looked for, except any that an order of spins or orbitals brings, so the crystal may be unstable against one.", "The hull is built from a list of measured and predicted phases of these elements, in the same method. Most of those were relaxed by a learned potential and then loosely by DFT, which in a few left the potential's cell as it was.", "In our tests the cohesive energies of 22 transition metals missed by 0.4 eV per atom on average, and a compound carries its elements' errors in proportion.", "The states at the Fermi level are averaged over about 0.1 eV.", "The formation energy is relative to double hcp La, fcc Cu and fcc Al."], "caution": "Some of these results are doubtful; see the notes after them.", "values": {"formation_energy_eV_per_atom": -0.294, "energy_above_hull_meV_per_atom": 9, "cohesive_energy_eV_per_atom": 4.14, "band_gap_eV": 0.0, "states_at_fermi_level_per_eV_per_atom": 1.0, "unenhanced_sommerfeld_coefficient_mJ_per_K2_per_mol_of_atoms": 2.36, "density_g_per_cm3": 6.38, "volume_Å3_per_atom": 22.48, "magnetic_order": "none", "dimensions_of_bonding": 3, "is_polar": false, "nearest_neighbours_Å": {"Cu–Al": 2.59, "La–Cu": 3.14}, "neighbours": {"La": "6 Cu (2 at 3.14 and 4 at 3.15 Å), 4 Al (2 at 3.35 and 2 at 3.54 Å) and 5 La (1 at 3.63 and 4 at 3.69 Å)", "Cu": "2 Al at 2.59 Å, 2 Cu at 2.77 and 2.86 Å and 6 La (2 at 3.14 and 4 at 3.15 Å)", "Al": "4 Cu at 2.59 Å and 8 La (4 at 3.35 and 4 at 3.54 Å) [icosahedron]"}, "lowest_mixture_of_other_formulas": [{"formula": "LaCu2", "space_group": "P6/mmm", "share_of_atoms": 0.6, "formation_energy_eV_per_atom": -0.195, "structure_is_from": "the Materials Project"}, {"formula": "LaAl", "space_group": "Cmcm", "share_of_atoms": 0.4, "formation_energy_eV_per_atom": -0.466, "structure_is_from": "the Materials Project"}], "energy_above_that_mixture_meV_per_atom": 9}, "structure": {"cell": {"a": 4.33, "b": 5.631, "c": 9.217}, "sites": [["La", "4i", 0, 0, 0.3033], ["Cu", "4g", 0, 0.2539, 0], ["Al", "2b", 0, 0.5, 0.5]], "relaxed_in": "r²SCAN", "before_relaxation": {"source": "a calculated one from the Alexandria database", "space_group": "Immm", "cell": {"a": 4.428, "b": 5.807, "c": 8.82}, "sites": [["La", "4i", 0, 0, 0.2966], ["Cu", "4g", 0, 0.2696, 0], ["Al", "2b", 0, 0.5, 0.5]]}}, "notes_on_the_results": {"notes": ["Learned potentials relaxed some other structures of this formula and put them higher, and DFT didn't calculate them, so one may still be lower. The nearest is in space group P4/mbm, and is estimated to lie about 30 meV per atom higher.", "The relaxed crystal is itself among the listed phases, one from Alexandria.", "No lower state came from starting with parallel or opposed spins."]}, "run_times": {"relaxation_and_ground_state": ["The learned potential PET-MAD, first guess at the structure, which DFT may not use (5 atoms): 10 s on 4 vCPUs (AMD EPYC).", "r²SCAN single point, 13 runs: from 8 s (5 atoms, 300 k-points, light settings) to 30 s (10 atoms, 150 k-points, spin-polarised, light settings) on 4 vCPUs (AMD EPYC), summing to 3.6 min.", "r²SCAN single point, 4 runs (10 atoms, 192 k-points, spin-polarised, light settings): 12 to 16 s each on 16 vCPUs (AMD EPYC), summing to 54 s.", "r²SCAN relaxation (5 atoms, 432 k-points, 8 steps): 28 s on 4 vCPUs (AMD EPYC).", "r²SCAN single point with band energies (5 atoms, 480 k-points, bands at 313 k-points): 23 s on 4 vCPUs (AMD EPYC).", "Together these used 33 vCPU-minutes."]}}